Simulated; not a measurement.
{"formula": "Ni8BAs2", "space_group": "C2/m", "property": "optical response and colour of a metal", "method": {"name": "r²SCAN", "program": "dft", "known_error": "In our tests on 21 metals, its reflectance near 633 nm missed the measured one by 4 percentage points in the median, but by 19 to 28 in copper, TiN and AuAl₂, and in an earlier test by 38 in VN."}, "notes": ["The spectrum is that of independent particles, without local fields or spin–orbit coupling. The free electrons' damping isn't calculated, but taken as 0.1 eV. The transitions between bands are smeared by 0.1 eV, and their lifetimes, which would smooth peaks and dips, are left out.", "A reflectance is a flat surface's at normal incidence, and the colour is that of its mirror reflection in daylight. They and ε are means over polarisations. The film is free-standing and has that mean ε, and the sunlight is AM1.5G. The sphere is far smaller than the wavelength, and a value for a range is a mean over photon energy.", "The lowest plasmon is taken as the first energy at which ε₁ rises through zero with an ε₂ under 2, or under 5 if that zero is sharp. The strongest peak of energy loss can lie far higher. Over 8 eV ε₁ often grazes zero, so the plasmon can be many eV wide, and another zero could have counted. Its energy hasn't been tested against measurement."], "values": {"unscreened_plasma_energy_of_free_electrons_eV": 3.7, "least_unscreened_plasma_energy_over_polarisations_eV": 2.95, "polarisation_of_plasmon_and_onset": "in the direction in which the crystal conducts best", "lowest_plasmon_eV": 17.72, "interband_onset_eV": null, "reflectance_percent": {"450 nm": 49, "550 nm": 52, "633 nm": 54, "650 nm": 55}, "permittivity_at_633_nm": {"ε1": -1.7, "ε2": 19}, "interband_ε2": {"0.5 eV": 57, "0.75 eV": 49, "1 eV": 40, "1.25 eV": 30, "1.5 eV": 26, "2 eV": 18, "3 eV": 11, "5 eV": 7.5}, "plasmonic_quality_−ε1/ε2_at_633_nm": 0.09, "colour_CIELAB": {"L*": 77, "a*": 0, "b*": 4, "C*": 4}, "sunlight_absorbed_by_an_opaque_piece_percent": 42, "daylight_through_a_10_nm_film_percent": 26, "width_of_hyperbolic_range_eV": 0.0, "absorption_of_a_small_sphere_in_water_um2_per_um3": {"400 to 700 nm": 18, "700 to 1350 nm": 5.3}, "mean_interband_ε2_from_800_to_2500_nm": 40}, "structure": {"cell": {"a": 12.958, "b": 3.839, "c": 5.102, "beta": 110.93}, "sites": [["Ni", "4i", 0.0967, 0, 0.4057], ["Ni", "4i", 0.1463, 0, 0.945], ["Ni", "4i", 0.3004, 0, 0.7289], ["Ni", "4i", 0.4842, 0, 0.2131], ["B", "2a", 0, 0, 0], ["As", "4i", 0.3259, 0, 0.3093]], "relaxed_in": "r²SCAN", "starting_structure": "a calculated one from the Alexandria database"}, "ground_state": {"method": "r²SCAN", "program": "dft", "energy_above_hull_meV_per_atom": 74, "magnetic_order": "none"}, "notes_on_the_results": {"notes": ["The free electrons' plasma energy is 3.70 eV (4.6 along b, 3.3 nearly perpendicular to the ab plane and 3.0 at 9° from a). The plasmon is given for light polarised in the direction in which the crystal conducts best. That polarisation's ε₁ first rises through zero at 2.04 eV, but with an ε₂ of 17 that is too damped to count as a plasmon. The lowest zero that is sharp, or has little loss, is the plasmon at 17.72 eV.", "For light polarised in the direction in which the crystal conducts best, the ε₂ of the transitions between bands is already over 1 at 0.3 eV, the lowest energy that is looked at, so no onset is given. A clear window, in which it stays under 1 just above the plasmon, is looked for only where the plasmon lies under 5 eV.", "At 633 nm, depending on the polarisation, the reflectance runs from 51 to 58%, a contrast of 6 points by the unrounded values.", "The absorption of a small sphere of it in water has no strong, clear peak between 0.5 and 5 eV, but rises to 55 μm² per μm³ by 5 eV. The sphere's plasmon needs ε₁ near −3.5 and a small ε₂.", "From 0.41 eV to 1.32 eV, ε₁ is negative for one polarisation and positive for another, and that is the widest of several such stretches. But to count as hyperbolic it has to be larger in size than ε₂ in both, and no such range is 0.05 eV wide. Within that stretch it comes nearest at 0.52 eV, where ε is −45 + 52i along b and 11 + 73i at 31° from c."]}, "run_times": {"this_property": ["r²SCAN single point with independent-particle optics (11 atoms, 540 k-points, 270-point k-mesh for the optics, 170 bands, k·p interpolation between the k-points): 72 s on 16 vCPUs (Intel Xeon)."]}}